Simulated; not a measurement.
{"formula": "LaCoSi2", "space_group": "Cmcm", "property": "altermagnetism and spin splitting", "method": {"name": "r²SCAN", "program": "dft", "known_error": "Its classing of a given order agreed with a second analysis for all 137 antiferromagnets in our tests, so it is as sure as the calculated order and structure."}, "notes": ["In the calculated order, spins are opposed in half of the Co–Co pairs at 3.73 Å and in all at 4.08 Å. The real crystal's pattern can be another.", "The remaining notes are on the crystal's structure and ground state.", "r²SCAN puts the magnetic metals Cr, Fe and Co too low in energy beside many of their compounds, so one that has been made can seem unstable, most of all where that element is among its competing phases."], "caution": "The crystal's structure or ground state is in some doubt; see the notes after the results.", "values": {"is_altermagnet": false, "largest_spin_moment_within_a_sphere_μB": 0.55}, "structure": {"cell": {"a": 4.238, "b": 16.627, "c": 4.08}, "sites": [["La", "4c", 0, 0.1089, 0.25], ["Co", "4c", 0, 0.3191, 0.25], ["Si", "4c", 0, 0.4568, 0.25], ["Si", "4c", 0, 0.7498, 0.25]], "relaxed_in": "r²SCAN", "starting_structure": "a calculated one from the Materials Project"}, "ground_state": {"method": "r²SCAN", "program": "dft", "energy_above_hull_meV_per_atom": 26, "magnetic_order": "antiferromagnetic", "kind_of_order_is_decided_in_this_method": false}, "notes_on_the_results": {"notes": ["It isn't an altermagnet, since a translation takes one spin's atoms to the other's, which makes the two spins' bands the same at every k-point. None of the orders that were searched is one.", "The remaining notes are on the crystal's structure and ground state.", "The crystal lies 26 meV per atom above another structure of this formula, one from Alexandria in space group R-3m.", "The magnetic order is undecided, since the lowest states are too close to rank with confidence. Only some starts reach its moments, and DFT often gives such a metal moments that the real one lacks, so this one's may not be real."]}}